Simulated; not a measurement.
{"title": "The residual resistivity of WC (WC type) with Mo on sites of W, 11.8 for each 100 of all its sites, which is 24% of its W sites", "composition, at.%": {"W": 38.2, "C": 50.0, "Mo": 11.8}, "the perfect crystal": "WC (WC type), P-6m2 (187)", "series": ["The residual resistivity of WC (WC type) with Mo on sites of W", "The residual resistivity of WC (WC type) with defects, about 12 for each 100 of all the crystal's sites", "The residual resistivity of carbides with Mo on sites of the other element, about 12 for each 100 of all the crystal's sites"], "method": "The Kubo–Greenwood formula, summed by our own script on the levels and velocities of plane-wave PAW DFT in VASP 6.6.1, in r²SCAN, PBEsol and LDA, all on structures that PBEsol relaxed at 520 eV on 2×2×2 k-points. Each method has one self-consistent run on each cell, on 8 other inequivalent k-points, at 400 eV, with a Gaussian smearing of 0.1 eV and the PBE PAW datasets C, Mo and W. The runs have no spin, and no moments were tried. A periodic cell conducts perfectly by itself, so each one's conductivity, as a mean over directions, was summed with an added scattering rate η of 0.1 to 0.5 eV (a Lorentzian's half width), and fitted to 1/(ρ + aη) + cη. The result is the cells' mean ρ, and the extrapolation is our own. The atoms are at rest, so it leaves out phonons, as well as grain boundaries, surfaces, spin–orbit coupling and localisation beyond the cell.", "structures found by": "Three supercells of different shapes each had 102 W and 102 C sites. In each, 24 random W atoms were replaced by Mo. Each cell was shaken and relaxed on the learned potential PET-MAD, and PBEsol then relaxed its atoms and its cell. The disorder is frozen in, and wasn't annealed. We didn't calculate whether the crystal would hold so much, or would hold it in this form, so a real film may instead have other defects, clusters or a second phase.", "our tests": "We compared about 680 of our results with about 3 defects for each 100 sites, in PBEsol, with the dilute limit by another method and program, which they needn't match exactly. In hosts with ample carriers, about 530 defects with no spin gave a median of 0.99 times that limit, with four fifths between 0.78 and 1.22 times, and all between 0.3 and 2.5. Another 70 weak scatterers, whose limit is under 5 µΩ·cm, gave 0.8 to 2.3 times, and 34 that were run with spin 0.2 to 1.9. In semimetals and other hosts with few carriers, 46 gave 0.1 to 3.3 times. That leaves out the cases that we call unresolved and ten whose guests lay in another place, and no larger amount was compared. The functionals share these errors, so their spread is no bound on them.", "lab check": "This method narrowly passed its lab check on crystals. r²SCAN (or PBEsol, for three with moments) was off by a factor of 1.32 on average, where our limit for passing is 1.35, against the measured residual resistivities of 21 crystals with 2 to 26% of vacancies or solutes. It gave 0.6 to 1.3 times the measured value, but 3.5 times for one nitride whose perfect crystal is unstable. It put in the right order all ten pairs that differ only in amount, and whose measured values differ by over 20%. None had interstitials or exchanged atoms, and none was of NiAl, TiN, Ru, Mo, Rh or Ir.", "doubts": ["Some of these results are doubtful; see the notes after them."], "the methods' range, as % of their mean": 35, "each element's rough share of the states at the Fermi level within the atoms' spheres, in r²SCAN, %": {"W": 65, "C": 12, "Mo": 23}, "the first cell": {"vectors, Å": [[8.69, 0.0, -8.473], [5.794, 10.036, 5.649], [7.242, -7.527, 8.473]], "atoms, Å": [["C", 15.93, -5.86, 1.41], ["C", 14.49, -3.35, -1.41], ["C", 4.34, -0.83, 4.23], ["C", 10.14, -5.85, 7.06], ["C", 2.9, 1.68, 1.41], ["C", 11.59, 1.67, -4.23], ["C", 8.69, -3.34, 4.24], ["C", 8.69, -3.34, 7.07], ["C", 17.37, -3.34, 1.41], ["C", 7.24, -0.83, 1.41], ["C", 7.24, -0.83, 4.24], ["C", 7.24, -0.84, 7.06], ["C", 13.03, -5.85, 4.24], ["C", 5.79, 1.67, -1.41], ["C", 5.79, 1.67, 1.41], ["C", 5.79, 1.67, 4.24], ["C", 14.49, 1.67, -1.41], ["C", 4.35, 4.18, 1.41], ["C", 4.35, 4.18, 4.24], ["C", 18.83, -0.83, 4.23], ["C", 11.58, -3.35, 1.41], ["C", 11.58, -3.35, 4.24], ["C", 11.59, -3.34, 7.06], ["C", 10.13, -0.84, -1.41], ["C", 10.13, -0.84, 1.42], ["C", 10.14, -0.84, 4.24], ["C", 10.14, -0.84, 7.06], ["C", 10.14, -0.84, 9.89], ["C", 8.69, 1.67, -4.23], ["C", 8.69, 1.67, -1.42], ["C", 8.69, 1.67, 1.41], ["C", 8.69, 1.67, 4.23], ["C", 8.69, 1.68, 7.06], ["C", 17.38, 1.68, 1.41], ["C", 7.23, 4.18, -1.41], ["C", 7.23, 4.18, 1.41], ["C", 7.24, 4.18, 4.23], ["C", 7.24, 4.18, 7.06], ["C", 13.04, -0.84, 9.88], ["C", 5.8, 6.69, 4.23], ["C", 14.49, 6.69, -1.41], ["C", 14.49, -3.34, 1.41], ["C", 14.49, -3.35, 4.24], ["C", 13.04, -0.83, -1.41], ["C", 13.04, -0.84, 1.41], ["C", 13.03, -0.84, 4.24], ["C", 13.03, -0.85, 7.05], ["C", 11.59, 1.67, -1.42], ["C", 11.59, 1.67, 1.42], ["C", 11.59, 1.67, 4.23], ["C", 11.59, 1.68, 7.06], ["C", 11.59, 1.68, 9.88], ["C", 20.28, 1.67, 4.23], ["C", 10.14, 4.18, -4.23], ["C", 10.15, 4.18, -1.41], ["C", 10.14, 4.18, 1.41], ["C", 10.13, 4.17, 4.23], ["C", 10.14, 4.18, 7.06], ["C", 10.14, 4.18, 9.88], ["C", 15.94, -0.83, 7.06], ["C", 8.69, 6.7, 1.41], ["C", 8.69, 6.69, 4.23], ["C", 8.69, 6.69, 7.06], ["C", 11.58, -3.35, -4.24], ["C", 7.24, 9.2, 4.23], ["C", 1.44, -0.84, 1.41], ["C", 15.93, -0.84, 1.42], ["C", 15.94, -0.84, 4.24], ["C", 14.49, 1.67, 1.41], ["C", 14.48, 1.68, 4.24], ["C", 14.48, 1.68, 7.06], ["C", 14.48, 1.67, 9.89], ["C", 13.03, 4.19, -1.41], ["C", 13.04, 4.18, 1.41], ["C", 13.05, 4.18, 4.24], ["C", 13.04, 4.18, 7.06], ["C", 13.03, 4.18, 9.88], ["C", 7.24, -5.86, 7.07], ["C", 11.58, 6.69, -1.41], ["C", 11.58, 6.69, 1.41], ["C", 11.59, 6.7, 4.24], ["C", 5.79, -3.34, 1.41], ["C", 5.79, -3.35, 4.23], ["C", 10.14, 9.2, 1.42], ["C", 4.35, -0.83, -1.42], ["C", 4.35, -0.83, 1.42], ["C", 17.38, 1.67, 4.24], ["C", 17.39, 1.67, 7.06], ["C", 15.93, 4.18, 1.41], ["C", 15.93, 4.18, 4.24], ["C", 15.93, 4.19, 7.06], ["C", 10.14, -5.85, 4.24], ["C", 14.48, 6.69, 1.41], ["C", 8.69, -3.34, -1.41], ["C", 8.69, -3.35, 1.41], ["C", 13.04, 9.2, -1.41], ["C", 7.24, -0.84, -4.24], ["C", 7.24, -0.84, -1.41], ["C", 18.83, 4.18, 4.24], ["C", 13.03, -5.86, 1.41], ["C", 11.58, -3.35, -1.41], ["C", 10.14, -0.84, -4.24], ["Mo", 2.9, 0.0, 0.0], ["Mo", 8.69, -5.02, 5.65], ["Mo", 7.24, -2.51, 2.83], ["Mo", 18.83, -2.51, 2.83], ["Mo", 8.69, 0.0, 8.47], ["Mo", 7.24, 2.51, 0.0], ["Mo", 14.49, -5.02, 2.83], ["Mo", 13.04, -2.51, -2.82], ["Mo", 13.04, -2.51, 2.83], ["Mo", 11.59, 0.01, 0.0], ["Mo", 11.59, 0.0, 8.47], ["Mo", 10.13, 2.51, -5.65], ["Mo", 10.14, 2.51, 0.0], ["Mo", 8.69, 5.02, -2.82], ["Mo", 8.69, 5.02, 0.0], ["Mo", 8.69, 5.02, 2.82], ["Mo", 14.48, 0.0, 2.83], ["Mo", 14.49, 0.0, 5.65], ["Mo", 14.48, 0.0, 8.47], ["Mo", 13.03, 2.51, 0.0], ["Mo", 11.59, 5.02, 2.83], ["Mo", 11.59, 5.02, 5.64], ["Mo", 10.14, 7.53, 5.65], ["Mo", 15.93, 2.51, 8.47], ["W", 5.8, 10.03, 5.65], ["W", 5.8, -5.02, 5.65], ["W", 4.35, -2.51, 2.82], ["W", 10.14, -7.52, 5.65], ["W", 2.9, 0.0, 2.82], ["W", 8.69, -5.01, 2.83], ["W", 8.69, -5.02, 8.48], ["W", 7.24, -2.51, 0.0], ["W", 7.24, -2.51, 5.65], ["W", 18.83, 2.51, 8.47], ["W", 5.79, 0.0, -2.82], ["W", 5.79, 0.0, 0.0], ["W", 5.8, 0.0, 2.83], ["W", 5.79, 0.0, 5.65], ["W", 4.34, 2.51, 0.0], ["W", 4.34, 2.51, 2.83], ["W", 11.59, -5.02, 0.0], ["W", 11.58, -5.02, 2.83], ["W", 11.58, -5.02, 5.65], ["W", 10.14, -2.51, -2.82], ["W", 10.14, -2.5, 0.0], ["W", 10.14, -2.51, 2.83], ["W", 10.13, -2.51, 5.65], ["W", 10.14, -2.5, 8.48], ["W", 8.69, 0.01, -5.65], ["W", 8.69, 0.0, -2.82], ["W", 8.69, 0.01, 0.0], ["W", 8.69, 0.0, 2.83], ["W", 8.69, 0.0, 5.65], ["W", 7.24, 2.51, -2.82], ["W", 7.24, 2.51, 2.82], ["W", 7.24, 2.51, 5.65], ["W", 13.04, -2.51, 8.47], ["W", 5.79, 5.01, 2.82], ["W", 5.8, 5.02, 5.65], ["W", 14.48, -5.02, 0.01], ["W", 13.04, -2.5, 0.0], ["W", 13.03, -2.51, 5.64], ["W", 11.59, 0.0, -2.82], ["W", 11.59, 0.0, 2.82], ["W", 11.59, 0.0, 5.65], ["W", 11.59, 0.0, 11.29], ["W", 10.14, 2.51, -2.82], ["W", 10.14, 2.52, 2.82], ["W", 10.14, 2.51, 5.65], ["W", 10.14, 2.51, 8.47], ["W", 8.69, 5.02, 5.64], ["W", 8.69, 5.02, 8.47], ["W", 7.25, 7.53, 2.82], ["W", 7.24, 7.53, 5.65], ["W", 15.93, -2.5, 0.0], ["W", 15.93, -2.51, 2.83], ["W", 14.49, 0.0, 0.01], ["W", 13.04, 2.51, -2.82], ["W", 13.04, 2.51, 2.82], ["W", 13.04, 2.51, 5.65], ["W", 13.04, 2.51, 8.47], ["W", 13.03, 2.51, 11.3], ["W", 11.59, 5.02, -2.83], ["W", 11.59, 5.01, 0.0], ["W", 11.59, 5.02, 8.47], ["W", 10.14, 7.53, 0.0], ["W", 10.14, 7.53, 2.83], ["W", 17.38, 0.0, 2.82], ["W", 17.38, 0.0, 5.65], ["W", 15.94, 2.51, 0.0], ["W", 15.93, 2.51, 2.83], ["W", 15.93, 2.51, 5.65], ["W", 14.48, 5.02, 0.0], ["W", 14.48, 5.02, 2.82], ["W", 14.48, 5.02, 5.65], ["W", 13.04, 7.53, -2.83], ["W", 13.04, 7.53, 0.0], ["W", 13.03, 7.53, 2.83], ["W", 18.83, 2.51, 2.82], ["W", 18.83, 2.51, 5.65], ["W", 17.38, 5.02, 2.82], ["W", 15.93, 7.53, 0.0]]}, "notes_on_the_results": {"doubts": ["In r²SCAN, PBEsol and LDA a higher range of η moves the value by over 20%.", "The perfect crystal should give zero, but gives 1.4 µΩ·cm in r²SCAN, 1.1 µΩ·cm in PBEsol and 0.88 µΩ·cm in LDA, as the fit can take low transitions between a crystal's own bands for scattering. So the method may not resolve this value, which could be much too high.", "Spin–orbit coupling, which these values lack, could matter for so weak a scatterer, as the cells have 5d atoms. We haven't sized it here, but in our other runs it raised some such defects' resistivities in other hosts by half or more.", "The methods differ by over 30%."]}, "run_times": ["relaxations with the learned potential PET-MAD, and not DFT, 4 runs (204 atoms): 20 to 25 s each on 4 vCPUs (Intel Xeon).", "PBEsol relaxation, in VASP, 4 runs (204 atoms): 679 to 1,442 s each on 32 vCPUs (AMD EPYC).", "r²SCAN single point with optical matrix elements, in VASP, 6 runs (204 atoms): 1,110 to 1,593 s each on 32 vCPUs (AMD EPYC, Intel Xeon).", "PBEsol single point with optical matrix elements, in VASP, 6 runs (204 atoms): 882 to 1,366 s each on 32 vCPUs (AMD EPYC, Intel Xeon).", "LDA single point with optical matrix elements, in VASP, 6 runs (204 atoms): 703 to 1,338 s each on 32 vCPUs (AMD EPYC, Intel Xeon)."]}